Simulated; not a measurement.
{"formula": "La4As2O3S6", "space_group": "Iba2", "property": "spontaneous polarisation and its reversal", "method": {"name": "r²SCAN, by the Berry phase along a path from a relaxed non-polar structure, at 0 K", "program": "The DFT code, with our own scripts for that structure, the path, the branch and the barrier", "known_error": "No measurement tests this route's polarisation, but those of 22 ferroelectric phases were typically 28% from the measured ones in our tests."}, "notes": ["The polarisation by this route is the change from the reference, a non-polar structure halfway to the reversed crystal, on the one branch that the Berry phase follows over 10 points of a path from there to the crystal, which are interpolated and not relaxed. It is the charge that this route carries, and one that moves other atoms, or turns whole molecules, can give another size or the opposite sign.", "The reference was relaxed with its symmetry held, and is given with its own axes, origin and order of sites.", "The shifts of the crystal's sites run from the reference to the crystal, and are measured from the mean of the O atoms.", "The reference is the top of the path. Another route could be easier.", "The ideal field comes from the path's steepest slope of the energy against the polarisation, with the whole crystal turning over at once. Real crystals switch at far lower fields, by moving the walls between domains, if they don't break down first.", "The search went on to far references, which take a large shear, or a shift of over 1.2 Å for some atom or 0.56 Å as a root mean square.", "Of two far references that were found, DFT was given only the one that a learned potential, PET-OMat, chose after relaxing each itself. No value here is the potential's.", "References were sought only in the crystal's primitive cell. An antipolar order that needs a larger cell wasn't tried, and could lie far lower, even below the crystal.", "The remaining notes are on the crystal's structure and ground state.", "The gap in r²SCAN is typically 20 to 30% too narrow, by our tests."], "caution": "Some of these results are doubtful; see the notes after them.", "values": {"spontaneous_polarisation_μC_per_cm2": null, "switching_barrier_upper_bound_meV_per_atom": 97.0, "polar_well_depth_upper_bound_meV_per_atom": 97.0, "ideal_switching_field_upper_bound_MV_per_cm": 57.1, "polarisation_by_this_route_μC_per_cm2": 28.1, "its_components_along_the_axes_μC_per_cm2": {"c": 28.1}, "quanta_between_branches_μC_per_cm2": {"c": 13.8}, "shifts_along_the_polarisation_Å": {"La1": -0.03, "La2": -0.03, "As": 0.62, "O1": 0.01, "O2": 0.0, "S1": -0.02, "S2": -0.15, "S3": -0.04}, "reference_band_gap_eV": 1.08, "reference_energy_above_the_crystal_meV_per_atom": 97.0, "reference_structure": {"space_group": "Ibam", "cell": {"a": 12.261, "b": 18.898, "c": 5.714}, "sites": [["La", "8j", 0.1031, 0.076, 0], ["La", "8j", 0.1071, 0.7733, 0], ["As", "8j", 0.1241, 0.3984, 0], ["O", "4a", 0, 0, 0.25], ["O", "8g", 0, 0.1582, 0.25], ["S", "8j", 0.1364, 0.279, 0], ["S", "8j", 0.1472, 0.6164, 0], ["S", "8j", 0.199, 0.9229, 0]]}}, "structure": {"cell": {"a": 12.142, "b": 19.193, "c": 5.887}, "sites": [["La", "8c", 0.101, 0.0745, 0.0004], ["La", "8c", 0.1082, 0.2212, 0.5], ["As", "8c", 0.1259, 0.3939, 0.1117], ["O", "4a", 0, 0, 0.2569], ["O", "8c", 0.0004, 0.1559, 0.7553], ["S", "8c", 0.1325, 0.2784, 0.0021], ["S", "8c", 0.1605, 0.3757, 0.48], ["S", "8c", 0.202, 0.0758, 0.4996]], "relaxed_in": "r²SCAN", "starting_structure": "a calculated one from the Materials Project"}, "ground_state": {"method": "r²SCAN", "program": "dft", "energy_above_hull_meV_per_atom": 0, "magnetic_order": "none"}, "notes_on_the_results": {"notes": ["The polarisation is given as this route's and not as the crystal's, since the route breaks covalent bonds of As and S, and so doesn't show that a field could reverse the crystal.", "The path has a gap at every point that was calculated.", "A far one, in space group I-4c2, lies 839 meV per atom above the crystal. It gives no polarisation, since it has no gap, or one under 0.15 eV, in r²SCAN (whose gaps are usually too narrow)."]}, "run_times": {"this_property": ["r²SCAN relaxation, 4 runs (30 atoms): from 9 s (16 k-points, 7 steps) to 73 s (160 k-points, 5 steps) on 16 vCPUs, summing to 3.2 min.", "r²SCAN single point (30 atoms, 81 k-points): 34 s on 16 vCPUs (Intel Xeon).", "r²SCAN single point with band energies, 3 runs (30 atoms, 16 k-points): from 33 s (bands at 27 k-points) to 83 s (bands at 48 k-points) on 16 vCPUs (Intel Xeon), summing to 2.6 min.", "r²SCAN single point with Berry-phase polarisation, 12 runs (30 atoms, 5×5×5 k-mesh): 18 to 92 s each on 16 vCPUs, summing to 10 min.", "The learned potential PET-OMat, screening of polarisation-switching paths (30 atoms, 2 paths): 24 s on 4 vCPUs (AMD EPYC).", "Together these used 4.5 vCPU-hours."]}}